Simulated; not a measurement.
{"formula": "Zn4TeSe3", "space_group": "P-43m", "property": "refractive index and optical absorption", "method": {"name": "r²SCAN+rVV10 by independent particles, moved to HSE06's gap, without excitons, local fields, phonons or spin–orbit coupling", "program": "dft", "known_error": "In our tests on 54 crystals with direct gaps over 1.2 eV, it missed the refractive index measured below the gap by 3% on average, while Abbe numbers were about a quarter too high, and absorption near the edge was often only half the measured."}, "notes": ["The onsets share the error of HSE06's gap. In our tests on 150 semiconductors to which it gave 1 to 4 eV, HSE06 missed the measured gap by 0.3 eV on average, and was up to about 1 eV too narrow in ionic ones.", "The remaining notes are on the crystal's structure and ground state.", "The gap in r²SCAN+rVV10 is typically 20 to 30% too narrow, by our tests.", "With spin–orbit coupling a gap in r²SCAN+rVV10 is usually too narrow, so it needn't be nearer the real one than the gap without."], "caution": "Some of these results are doubtful; see the notes after them.", "values": {"refractive_index_at_long_wavelengths": 2.55, "electronic_permittivity": 6.48, "refractive_index_at_589_nm": 2.8, "abbe_number": null, "onset_of_direct_absorption_at_1_per_μm_eV": 2.16, "onset_above_band_gap_eV": 0.03, "onset_of_direct_absorption_at_10_per_μm_eV": 3.67, "direct_absorption_at_589_nm_per_μm": 0, "efficiency_of_an_ideal_solar_cell_0.5_μm_thick_by_direct_absorption_percent": 18.5}, "structure": {"cell": {"a": 5.754}, "sites": [["Zn", "4e", 0.2591, 0.2591, 0.2591], ["Te", "1a", 0, 0, 0], ["Se", "3c", 0, 0.5, 0.5]], "relaxed_in": "r²SCAN+rVV10", "starting_structure": "an ordered model of a disordered alloy, made by putting other elements into a structure from the Materials Project or the Crystallography Open Database and relaxing it with the learned potential PET-OMat"}, "ground_state": {"method": "r²SCAN+rVV10", "program": "dft", "energy_above_hull_meV_per_atom": 20, "magnetic_order": "none"}, "notes_on_the_results": {"notes": ["Every transition is moved up by 0.56 eV, which makes the least direct gap 2.13 eV, as in HSE06. That is also its band gap.", "The transition across r²SCAN+rVV10's least direct gap, at Γ, is allowed: its Kane energy 2|p|²/m is 9.80 eV, as a mean over polarisations. That is summed over the 3 transitions within about 0.03 eV of the lowest.", "Up to 9 eV, the mean ε₂, smoothed, has a peak of 18 at 6.2 eV.", "The index rises by 0.1226 from 656 to 486 nm, for an Abbe number of 14.7, which doesn't count, since the crystal absorbs at or near those wavelengths.", "Sunlight (AM1.5G) offers 11.9 mA/cm² above the band gap of 2.13 eV, of which a film 500 nm thick on a mirror, with no reflection at its front, absorbs 11.0. With only the radiative loss of a perfect absorber with that gap, a film's efficiency would be 18.5%.", "Spin–orbit coupling, which is left out, narrows the least direct gap by 0.20 eV, and may move the onsets by as much. The absorption at 589 nm could then be much stronger."]}, "run_times": {"this_property": ["HSE06 single point (8 atoms, 54 k-points): 13 s on 16 vCPUs (AMD EPYC).", "r²SCAN+rVV10 single point with independent-particle optics, 2 runs (8 atoms, 5×5×5 k-mesh): 13 s (1 k-point for the optics, 15 empty bands) and 71 s (36 empty bands) on 4 vCPUs (AMD EPYC).", "Together these used 9.1 vCPU-minutes."]}}